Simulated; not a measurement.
{"formula": "Pt3As2", "space_group": "C2/c", "property": "electric field gradients and quadrupole couplings", "method": {"name": "r²SCAN", "program": "dft", "known_error": "In our tests on 74 crystals, 83 quadrupole couplings of various elements lay typically 10% from the measured ones, and within 25% four times in five, though small ones can be far off."}, "notes": ["The gradients are for atoms at rest. Vzz is the tensor's principal value of largest size. A coupling is the size of eQVzz/h, for the isotope's tabulated quadrupole moment Q (Stone, IAEA, INDC(NDS)-0833, 2021). A site's number counts its element's sites in the structure's order.", "Spin–orbit coupling is left out, which can move the gradients at and beside Pt. In our tests it moved some heavy elements' by next to nothing, and Bi's in Bi₂Se₃ by over half."], "caution": "Some of these results are doubtful; see the notes after them.", "structure": {"cell": {"a": 11.379, "b": 6.243, "c": 5.177, "beta": 111.33}, "sites": [["Pt", "4e", 0, 0.0771, 0.25], ["Pt", "8f", 0.1206, 0.4148, 0.0967], ["As", "8f", 0.155, 0.2052, 0.7095]], "relaxed_in": "r²SCAN", "starting_structure": "a calculated one from the Alexandria database"}, "values": {"sites": {"Pt1": {"Vzz_1e21_V_per_m2": null}, "Pt2": {"Vzz_1e21_V_per_m2": null}, "As": {"Vzz_1e21_V_per_m2": -5.92, "asymmetry": 0.87, "Vzz_axis": "at 57° to its shortest bond (to Pt)", "isotope": "75As", "quadrupole_coupling_size_MHz": 44.5, "highest_NQR_line_MHz": 24.9}}}, "ground_state": {"method": "r²SCAN", "program": "dft", "energy_above_hull_meV_per_atom": 46, "magnetic_order": "none"}, "notes_on_the_results": {"notes": ["In 10²¹ V/m², Vzz comes out as −9.61 (asymmetry 0.55) at Pt1 and +8.91 (asymmetry 0.70) at Pt2. That isn't given as a value, since it's what is left of large parts that cancel, on which our codes have disagreed.", "By Löwdin's projections, As's p orbital along the axis of Vzz holds 1.18 electrons, and the two across it 1.10 each on average. These counts move charge from anions to cations, so they compare only between sites with like neighbours, and to about 0.03 electron. In our tests an imbalance of under 0.2 electron followed the gradient poorly.", "Where the asymmetry is near 1, Vzz's sign and axis say little."]}, "run_times": {"this_property": ["r²SCAN single point with electric field gradients, 2 runs (10 atoms): 18 s (1,100 k-points) and 55 s (2,548 k-points) on 16 vCPUs (Intel Xeon).", "r²SCAN single point (10 atoms, 512 k-points): 21 s on 16 vCPUs (Intel Xeon).", "Together these used 25 vCPU-minutes."]}}